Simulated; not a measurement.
{"formula": "Ba3Cu2Cd2Sb4", "space_group": "P-3m1", "property": "Mössbauer parameters", "of": {"nucleus": "121Sb"}, "method": {"name": "r²SCAN+rVV10", "program": "dft", "known_error": "In our tests its isomer shifts missed 16 measured ones by 0.5 mm/s on average, and its quadrupole couplings missed 83 measured ones of various elements, three of them Sb's, by 10% in the median."}, "notes": ["The parameters are for atoms at rest. Velocities are for the γ ray of 37.13 keV. The coupling is eQVzz, for the ground level's tabulated quadrupole moment Q of −543 mb (Stone, IAEA, INDC(NDS)-0833, 2021). A site's number counts its element's sites in the structure's order.", "The isomer shift is against InSb, from the density at the nucleus by a straight line that is fitted to the measured shifts of 16 sites. In our tests that line put InSb itself at +0.47 mm/s, and not at zero. How well it ranks similar crystals hasn't been tested.", "Spin–orbit coupling is left out, which can move the gradients at and beside Sb. In our tests it moved some heavy elements' by next to nothing, and Bi's in Bi₂Se₃ by over half.", "The remaining notes are on the crystal's structure and ground state.", "The ground state's two gaps alone don't show whether spin–orbit coupling has inverted the bands.", "With spin–orbit coupling a gap in r²SCAN+rVV10 is usually too narrow, unless the bands are inverted, so it needn't be nearer the real one than the gap without."], "caution": "The crystal's structure or ground state is in some doubt; see the notes after the results.", "values": {"sites": {"Sb1": {"isomer_shift_mm_per_s": 0.87, "quadrupole_coupling_mm_per_s": -0.2, "Vzz_1e21_V_per_m2": 0.46, "asymmetry": 0, "Vzz_axis": "along c (towards a neighbouring Cd)"}, "Sb2": {"isomer_shift_mm_per_s": 1.55, "quadrupole_coupling_mm_per_s": 5.82, "Vzz_1e21_V_per_m2": -13.3, "asymmetry": 0, "Vzz_axis": "along c"}}, "mean_isomer_shift_mm_per_s": 1.21}, "structure": {"cell": {"a": 4.671, "c": 17.564}, "sites": [["Ba", "1a", 0, 0, 0], ["Ba", "2c", 0, 0, 0.2659], ["Cu", "2d", "1/3", "2/3", 0.1339], ["Cd", "2d", "1/3", "2/3", 0.559], ["Sb", "2d", "1/3", "2/3", 0.3891], ["Sb", "2d", "1/3", "2/3", 0.8671]], "relaxed_in": "r²SCAN+rVV10", "starting_structure": "a calculated one, made by putting other elements into a structure from the Materials Project or the Crystallography Open Database and relaxing it with the learned potential PET-OMat"}, "ground_state": {"method": "r²SCAN+rVV10", "program": "dft", "energy_above_hull_meV_per_atom": 31, "magnetic_order": "none"}, "notes_on_the_results": {"notes": ["By Löwdin's projections, Sb1's valence shell holds 1.67 s and 4.39 p electrons, of which the p orbital along the axis of Vzz holds 1.47 electrons, and the two across it 1.46 each on average; Sb2's valence shell holds 1.55 s and 4.06 p electrons, of which the p orbital along the axis of Vzz holds 1.43 electrons, and the two across it 1.32 each on average. These counts move charge from anions to cations, so they compare only between sites with like neighbours, and to about 0.03 electron. In our tests an imbalance of under 0.2 electron followed the gradient poorly. In a few test crystals an s electron was worth about −19 mm/s of shift, and a p electron +1.", "The remaining notes are on the crystal's structure and ground state.", "In r²SCAN+rVV10, a gap as narrow as this crystal's is often half the real one, or less."]}, "run_times": {"this_property": ["r²SCAN+rVV10 single point with electric field gradients (11 atoms, 144 k-points): 27 s on 4 vCPUs (Intel Xeon).", "r²SCAN+rVV10 single point (11 atoms, 144 k-points): 38 s on 4 vCPUs (Intel Xeon).", "Together these used 4.3 vCPU-minutes."]}}